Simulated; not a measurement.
{"formula": "Mg2CrRh3", "space_group": "Cmmm", "property": "magnetic moments under pressure", "method": {"name": "r²SCAN, from cells of slightly less and more volume with the shape and atoms relaxed, at 0 K", "program": "dft", "known_error": "In our tests of r²SCAN on three strongly magnetic metals, the net moment's fall with pressure was within 12% of the measured one in two of them, but three times too small in YFe₂, and in 29 crystals whose d ln m/d ln V was 1 or more, another meta-GGA found no magnetic order in half, and typically differed by a factor of two in the rest."}, "notes": ["The remaining notes are on the crystal's structure and ground state.", "r²SCAN can give a metal moments that are too large, or that the real one lacks, and can choose the wrong order."], "caution": "The crystal's structure or ground state is in some doubt; see the notes after the results.", "values": {"log_moment_slope_with_log_volume": 0.96, "hydrostatic_bulk_modulus_GPa": 147}, "structure": {"cell": {"a": 4.309, "b": 12.921, "c": 6.151}, "sites": [["Mg", "2a", 0, 0, 0], ["Mg", "2d", 0, 0, 0.5], ["Mg", "4i", 0, 0.3332, 0], ["Cr", "4j", 0, 0.3357, 0.5], ["Rh", "4l", 0, 0.5, 0.258], ["Rh", "8n", 0, 0.17, 0.2633]], "relaxed_in": "r²SCAN", "starting_structure": "a guess, made by putting other elements into another crystal's structure, and relaxing or resizing it with learned potentials"}, "ground_state": {"method": "r²SCAN", "program": "dft", "energy_above_hull_meV_per_atom": 0, "magnetic_order": "antiferromagnetic"}, "notes_on_the_results": {"notes": ["With 2% less and more volume (steps of 0.02 in ln V), and the shape and atoms relaxed, in the same magnetic order, the pressure changes by +3.08 and −2.79 GPa, which is a bulk modulus of 147 GPa. Each 1% of volume changes a by 0.31%, b by 0.31% and c by 0.38%.", "The integral of the spin density's size, which is 0.53 μB per atom, changes by −1.92% when squeezed and by +1.92% when stretched, so d ln m/d ln V is 0.96.", "The remaining notes are on the crystal's structure and ground state.", "In its magnetic order, a distortion shifts atoms by up to 0.01 Å, which is averaged out in the structure that is given."]}, "run_times": {"this_property": ["r²SCAN relaxation in a fixed cell, 7 runs (24 atoms, 270 k-points, spin-polarised): from 79 s (2 steps) to 3.9 min (4 steps) on 16 vCPUs (Intel Xeon), summing to 15 min."]}}